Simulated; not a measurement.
{"formula": "Y3Ru3InGa8", "space_group": "Pm-3m", "property": "Mössbauer parameters", "of": {"nucleus": "99Ru"}, "method": {"name": "r²SCAN", "program": "dft", "known_error": "In our tests its isomer shifts missed 11 measured ones by 0.06 mm/s on average, of a range of 1.9."}, "notes": ["The parameters are for atoms at rest. Velocities are for the γ ray of 89.4 keV. The coupling is eQVzz, for the excited level's tabulated quadrupole moment Q of +231 mb (Stone, IAEA, INDC(NDS)-0833, 2021).", "The isomer shift is against Ru metal, from the density at the nucleus by a straight line that is fitted to the measured shifts of 11 sites. Four of those are complex ions, which we calculated in salts of our own choice. We haven't compared this nucleus's calculated couplings with measured ones.", "Spin–orbit coupling is left out, which can move the gradients at and beside In. In our tests it moved some heavy elements' by next to nothing, and Bi's in Bi₂Se₃ by over half."], "values": {"sites": {"Ru": {"isomer_shift_mm_per_s": -0.44, "quadrupole_coupling_mm_per_s": 0.23, "Vzz_1e21_V_per_m2": 3.01, "asymmetry": 0, "Vzz_axis": "along ⟨100⟩"}}}, "structure": {"cell": {"a": 6.418}, "sites": [["Y", "3c", 0, 0.5, 0.5], ["Ru", "3d", 0.5, 0, 0], ["In", "1b", 0.5, 0.5, 0.5], ["Ga", "8g", 0.2078, 0.2078, 0.2078]], "relaxed_in": "r²SCAN", "starting_structure": "a calculated one, made by putting other elements into a structure from the Materials Project or the Crystallography Open Database and relaxing it with the learned potential PET-OMat"}, "ground_state": {"method": "r²SCAN", "program": "dft", "energy_above_hull_meV_per_atom": 0, "magnetic_order": "none"}, "notes_on_the_results": {"notes": ["By Löwdin's projections, Ru's d orbitals hold 7.48 electrons, and dxy + dx²−y² − (dxz + dyz)/2 − dz² is +0.12, with z along the axis of Vzz. These counts move charge from anions to cations, so they compare only between sites with like neighbours, and to about 0.03 electron. A positive imbalance makes Vzz more positive, but uneven p orbitals, which aren't counted, often outweigh it."]}, "run_times": {"this_property": ["r²SCAN single point with electric field gradients, 2 runs (15 atoms): 14 s (500 k-points) and 18 s (686 k-points) on 4 vCPUs (Intel Xeon).", "r²SCAN single point (15 atoms, 500 k-points): 20 s on 4 vCPUs (AMD EPYC).", "Together these used 3.5 vCPU-minutes."]}}